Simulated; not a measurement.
{"material": "amorphous SiO₂/largely crystalline HfO₂ with an oxide layer of 75% Ca and 25% Nb", "family": "dipole layers between amorphous silica and largely crystalline hafnia", "design": {"dopant": "Nb", "codopant": "Ca", "share": 75}, "added_cations_1e14_per_cm2": {"Ca": 5.44, "Nb": 1.81}, "method": "Learned potentials made this structure. NEP89 quenched the two films, and PET-MAD relaxed them, and then, with every mass set to 25 u, melted the middle of the stack at 5000 K, held it at 3200 K for 4.5 ps, cooled it to 1400 K in 9 ps and then to 100 K, and relaxed it. r²SCAN at 500 eV (PAW, Γ point, dipole correction) then relaxed it for up to 12 steps, towards 0.12 eV/Å. Atoms tagged 0 stayed where the potentials put them, and those tagged 2 moved as one body. The undoped stacks' and crystalline oxides' values were calculated beforehand in the DFT code, with the same PAW files. A threshold shift is the vacuum step of a blank, which is the same stack with a layer of HfO₂, less this stack's.", "check_against_measurements": "This method missed its check: for six elements, differences between mean shifts were 0.32 V off, where 0.25 was allowed and predicting no change gives 0.44. That supports a large change's direction, and not its size. The other quantities are unchecked. No measured shift was compared for Ca. No measured shift was compared for Nb.", "limits": "There is no silicon channel, gate metal or fixed charge, and the layer was put at the interface by hand. The potentials have no explicit long-range electrostatics. PET-MAD's energies favour large dipoles more than r²SCAN's do, so it probably exaggerates differences between layers. The slab's free faces can set its gap. The melt's height is fixed by an assumed volume for each oxide, which the added thickness mostly repeats.", "note": "This is one small glass. Its step scatters from glass to glass by 0.6 to 1.2 V, depending on the layer, so only the mean of many is a prediction. A state's shares are as the DFT code divides it among the atoms, and another division would give other shares.", "zero_of_the_shifts": "The blank only adds HfO₂ to HfO₂, which should shift nothing, yet its vacuum step lies 0.26 ± 0.05 V from that of the stack with no layer, for an unknown cause. So the zero of these shifts is unsure by about that much, and those from the blank were mostly more negative than the measured ones.", "threshold_shift_of_all_cells_V": {"mean": -0.777, "standard_error": 0.077, "cells": 128, "mean_from_the_stack_with_no_layer": -0.513}, "r2SCAN": {"vacuum_step_hafnia_less_silica_eV": -2.055, "slab_gap_eV": 3.417, "highest_filled_state_shares": {"O": 0.94, "Si": 0.04, "Hf": 0.0, "Ca": 0.02, "Nb": 0.0}, "lowest_empty_state_shares": {"O": 0.36, "Si": 0.0, "Hf": 0.06, "Ca": 0.02, "Nb": 0.56}, "threshold_shift_V": 0.463, "largest_force_left_eV_per_angstrom": 0.099, "dopants": {"Ca": {"effective_coordination_number": 4.45, "oxygen_bond_angstrom": 2.291, "share_of_its_oxygens_on_Si": 0.38, "share_of_its_oxygens_on_Hf": 0.62}, "Nb": {"effective_coordination_number": 4.29, "oxygen_bond_angstrom": 1.889, "share_of_its_oxygens_on_Si": 0.0, "share_of_its_oxygens_on_Hf": 0.78}}, "Si_O_Si_bridges": 44, "oxygens_on_one_Si": 8, "O_O_bonds": 0}, "structure_from_the_learned_potentials": {"cell_angstrom": [10.5, 10.5, 29.0], "elements": "O O O Si O Si O Si O O O Si Si O Si O Si O O Si O O O Si Si O O O Si Si O Si O Si O Si O Si O Si O O Si O Si O O O O Si O O O O O O O O O O Si O Si O Si O O O O O Si O O O O O Hf O Hf Hf Hf Hf O O O O Hf O O Hf O O Hf O O Hf O O Hf O O O Hf O O O O Hf O Hf Hf O O O Hf O Hf O Hf O Hf O O Hf O O O O O O O O O O Hf Hf O Hf O Hf O O Hf O O O O Ca O Ca Nb O O Ca O O Nb O Ca O O Ca Ca", "tags": "0001011001011100000101101101110001101010100110110100101011000011010100011111211122112121222222122211211121212212221112121112222121121121221221121111111111111111111", "positions_angstrom": [[5.747, 2.725, 7.771], [1.735, 3.892, 5.802], [0.318, 4.396, 7.949], [6.23, 3.082, 9.267], [6.294, 5.914, 7.631], [3.579, 4.291, 10.704], [3.42, 5.844, 17.468], [0.259, 4.372, 6.322], [9.318, 0.576, 5.541], [0.33, 4.984, 13.172], [5.131, 6.697, 5.535], [9.697, 8.541, 11.319], [0.947, 4.906, 9.382], [0.546, 1.623, 12.85], [8.843, 1.992, 6.201], [10.344, 5.91, 5.918], [7.461, 5.685, 8.733], [9.013, 8.357, 6.181], [1.593, 8.544, 7.905], [6.714, 7.986, 10.752], [6.5, 4.325, 5.58], [5.684, 8.878, 9.856], [9.965, 9.827, 12.326], [5.953, 2.95, 6.182], [1.613, 7.96, 9.39], [6.04, 7.898, 12.252], [3.918, 0.04, 8.768], [10.286, 5.08, 10.501], [9.91, 5.549, 12.028], [4.254, 8.955, 9.12], [9.634, 3.344, 5.711], [9.035, 6.769, 6.383], [1.346, 0.962, 8.573], [5.006, 3.449, 13.142], [3.733, 5.834, 10.937], [6.416, 5.857, 6.002], [0.343, 8.538, 10.19], [2.049, 9.017, 6.422], [6.751, 1.837, 10.176], [10.226, 0.905, 8.604], [6.993, 6.53, 10.045], [4.352, 7.884, 7.874], [3.193, 3.701, 6.53], [1.56, 6.38, 9.175], [7.496, 4.946, 13.516], [0.735, 9.336, 5.565], [3.006, 8.47, 10.07], [2.159, 3.947, 9.954], [9.304, 1.963, 7.77], [7.006, 1.432, 11.727], [8.743, 6.346, 7.955], [9.842, 10.011, 7.877], [7.408, 2.582, 17.784], [4.4, 3.028, 5.617], [8.203, 8.661, 10.738], [3.531, 5.275, 7.011], [4.904, 3.679, 9.971], [3.665, 3.526, 12.235], [7.236, 1.981, 5.866], [2.794, 10.474, 6.53], [9.833, 9.723, 6.277], [7.792, 6.409, 5.427], [9.97, 0.964, 11.867], [8.538, 1.678, 12.191], [3.943, 6.858, 6.638], [9.968, 0.96, 10.219], [7.516, 4.09, 9.05], [3.88, 8.374, 17.638], [2.828, 7.73, 5.824], [3.059, 2.506, 7.653], [2.815, 0.906, 7.882], [6.633, 10.457, 12.186], [5.431, 5.587, 19.506], [7.941, 3.634, 14.325], [8.921, 6.884, 18.022], [9.138, 2.769, 19.92], [0.384, 5.584, 23.142], [5.619, 8.134, 19.933], [8.909, 9.011, 17.973], [0.417, 1.637, 19.411], [2.135, 8.248, 22.038], [7.383, 5.584, 23.142], [1.998, 7.938, 15.74], [7.141, 10.273, 18.184], [7.384, 6.836, 21.559], [6.638, 7.706, 17.596], [9.133, 8.247, 22.041], [2.324, 7.937, 19.881], [7.382, 4.112, 21.755], [5.63, 2.997, 22.044], [0.382, 9.363, 21.755], [9.132, 4.436, 23.57], [7.385, 0.332, 23.148], [7.381, 1.586, 21.567], [0.368, 4.932, 18.835], [0.383, 0.331, 23.149], [5.638, 9.685, 23.57], [2.133, 4.434, 23.572], [2.166, 9.71, 17.367], [3.886, 10.124, 13.388], [7.386, 9.365, 21.751], [7.814, 4.881, 19.053], [5.651, 9.518, 17.041], [10.402, 2.515, 17.685], [5.628, 1.628, 23.521], [6.229, 5.018, 16.623], [2.131, 6.876, 23.51], [7.295, 6.838, 19.456], [5.633, 6.879, 23.512], [3.882, 5.584, 23.14], [6.015, 4.071, 18.347], [3.88, 4.111, 21.752], [9.131, 9.683, 23.573], [9.135, 1.626, 23.521], [3.465, 4.033, 16.075], [9.387, 0.289, 19.163], [7.809, 6.451, 16.3], [2.13, 1.624, 23.523], [5.629, 9.543, 13.62], [5.63, 4.438, 23.566], [3.749, 1.723, 19.256], [4.308, 0.343, 17.806], [2.012, 0.469, 18.933], [2.131, 2.994, 22.047], [0.383, 6.836, 21.557], [3.883, 6.837, 21.557], [2.136, 9.682, 23.568], [8.827, 8.203, 19.941], [9.136, 6.877, 23.514], [4.19, 3.124, 17.778], [2.15, 2.775, 19.909], [0.383, 1.584, 21.565], [7.654, 6.326, 14.347], [6.175, 0.026, 15.382], [9.131, 2.996, 22.046], [4.018, 7.078, 19.36], [3.88, 1.585, 21.565], [5.636, 8.248, 22.038], [5.037, 8.14, 15.264], [3.885, 0.331, 23.148], [3.888, 9.364, 21.754], [9.181, 4.859, 16.417], [7.641, 1.383, 19.386], [0.383, 4.111, 21.755], [5.682, 2.428, 19.823], [1.927, 3.177, 15.486], [4.623, 3.018, 14.686], [10.322, 3.433, 14.522], [0.398, 8.919, 17.786], [6.739, 2.28, 15.536], [3.58, 7.118, 16.012], [3.569, 5.674, 14.804], [6.039, 2.325, 12.686], [0.086, 8.924, 14.813], [9.924, 7.215, 12.216], [1.609, 0.047, 15.741], [9.473, 4.121, 18.126], [5.848, 4.855, 13.134], [4.29, 6.606, 12.753], [8.337, 5.094, 12.146], [8.709, 8.484, 16.003], [0.388, 7.054, 19.303], [2.483, 1.305, 14.026]]}, "structure_after_r2SCAN": {"cell_angstrom": [10.5, 10.5, 29.0], "elements": "O O O Si O Si O Si O O O Si Si O Si O Si O O Si O O O Si Si O O O Si Si O Si O Si O Si O Si O Si O O Si O Si O O O O Si O O O O O O O O O O Si O Si O Si O O O O O Si O O O O O Hf O Hf Hf Hf Hf O O O O Hf O O Hf O O Hf O O Hf O O Hf O O O Hf O O O O Hf O Hf Hf O O O Hf O Hf O Hf O Hf O O Hf O O O O O O O O O O Hf Hf O Hf O Hf O O Hf O O O O Ca O Ca Nb O O Ca O O Nb O Ca O O Ca Ca", "tags": "0001011001011100000101101101110001101010100110110100101011000011010100011111211122112121222222122211211121212212221112121112222121121121221221121111111111111111111", "positions_angstrom": [[5.747, 2.725, 7.771], [1.735, 3.892, 5.802], [0.318, 4.396, 7.949], [6.201, 3.128, 9.252], [6.294, 5.914, 7.631], [3.486, 4.192, 10.669], [3.17, 5.808, 17.178], [0.259, 4.372, 6.322], [9.318, 0.576, 5.541], [0.239, 4.955, 13.16], [5.131, 6.697, 5.535], [9.704, 8.482, 11.248], [0.974, 4.913, 9.343], [0.447, 1.619, 12.773], [8.843, 1.992, 6.201], [10.344, 5.91, 5.918], [7.461, 5.685, 8.733], [9.013, 8.357, 6.181], [1.593, 8.544, 7.905], [6.751, 8.023, 10.636], [6.5, 4.325, 5.58], [5.76, 8.922, 9.719], [9.921, 9.779, 12.26], [5.953, 2.95, 6.182], [1.69, 7.912, 9.37], [6.038, 7.892, 12.096], [3.918, 0.04, 8.768], [10.335, 5.173, 10.457], [9.881, 5.524, 11.98], [4.283, 8.969, 9.088], [9.634, 3.344, 5.711], [9.035, 6.769, 6.383], [1.346, 0.962, 8.573], [4.902, 3.205, 12.973], [3.508, 5.699, 11.083], [6.416, 5.857, 6.002], [0.428, 8.437, 10.223], [2.049, 9.017, 6.422], [6.683, 1.868, 10.156], [10.226, 0.905, 8.604], [6.972, 6.521, 10.029], [4.352, 7.884, 7.874], [3.193, 3.701, 6.53], [1.671, 6.341, 9.092], [7.401, 4.779, 13.261], [0.735, 9.336, 5.565], [3.074, 8.436, 10.057], [2.102, 3.852, 9.876], [9.304, 1.963, 7.77], [6.962, 1.314, 11.64], [8.743, 6.346, 7.955], [9.842, 10.011, 7.877], [7.192, 2.608, 17.445], [4.4, 3.028, 5.617], [8.266, 8.626, 10.567], [3.531, 5.275, 7.011], [4.881, 3.769, 9.919], [3.578, 3.202, 12.057], [7.236, 1.981, 5.866], [2.794, 10.474, 6.53], [9.833, 9.723, 6.277], [7.792, 6.409, 5.427], [9.898, 0.914, 11.818], [8.461, 1.593, 12.171], [3.943, 6.858, 6.638], [9.924, 0.934, 10.194], [7.516, 4.09, 9.05], [3.668, 8.325, 17.269], [2.828, 7.73, 5.824], [3.059, 2.506, 7.653], [2.815, 0.906, 7.882], [6.664, 10.294, 11.938], [5.21, 5.589, 19.183], [7.837, 3.52, 14.136], [8.67, 6.887, 17.681], [8.895, 2.781, 19.544], [0.132, 5.594, 22.758], [5.35, 8.144, 19.545], [8.672, 9.025, 17.627], [0.174, 1.687, 19.007], [1.883, 8.258, 21.653], [7.131, 5.595, 22.758], [1.72, 7.784, 15.434], [6.904, 10.292, 17.842], [7.132, 6.847, 21.174], [6.401, 7.718, 17.25], [8.881, 8.258, 21.656], [2.079, 7.972, 19.466], [7.129, 4.123, 21.37], [5.378, 3.007, 21.66], [0.13, 9.373, 21.37], [8.88, 4.447, 23.185], [7.132, 0.342, 22.764], [7.129, 1.596, 21.182], [0.124, 4.899, 18.49], [0.131, 0.341, 22.764], [5.386, 9.695, 23.185], [1.881, 4.445, 23.187], [1.958, 9.637, 17.117], [3.781, 10.195, 13.023], [7.134, 9.376, 21.366], [7.577, 4.89, 18.721], [5.409, 9.491, 16.767], [10.114, 2.532, 17.258], [5.376, 1.639, 23.136], [5.982, 5.078, 16.33], [1.879, 6.887, 23.125], [7.046, 6.841, 19.09], [5.381, 6.89, 23.127], [3.63, 5.594, 22.756], [5.788, 4.079, 18.015], [3.628, 4.121, 21.367], [8.879, 9.693, 23.188], [8.883, 1.637, 23.136], [3.268, 3.986, 15.81], [9.161, 0.323, 18.763], [7.572, 6.48, 15.935], [1.878, 1.635, 23.138], [5.467, 9.535, 13.343], [5.378, 4.449, 23.182], [3.506, 1.72, 18.936], [4.075, 0.293, 17.564], [1.744, 0.499, 18.572], [1.879, 3.004, 21.662], [0.131, 6.846, 21.172], [3.631, 6.847, 21.172], [1.884, 9.692, 23.183], [8.581, 8.228, 19.572], [8.883, 6.888, 23.13], [3.981, 3.108, 17.497], [1.902, 2.8, 19.53], [0.131, 1.594, 21.18], [7.342, 6.21, 14.01], [5.966, -0.046, 15.121], [8.879, 3.006, 21.661], [3.768, 7.039, 19.001], [3.628, 1.595, 21.18], [5.384, 8.258, 21.653], [4.77, 8.055, 14.845], [3.633, 0.342, 22.763], [3.636, 9.374, 21.369], [8.968, 4.93, 16.069], [7.406, 1.393, 19.033], [0.131, 4.121, 21.37], [5.458, 2.439, 19.485], [1.77, 3.057, 15.275], [4.489, 2.925, 14.53], [10.185, 3.309, 14.385], [0.142, 8.901, 17.428], [6.613, 2.126, 15.261], [3.333, 7.051, 15.679], [3.398, 5.575, 14.52], [5.94, 2.011, 12.719], [-0.088, 8.829, 14.513], [9.816, 7.191, 12.223], [1.512, -0.064, 15.459], [9.208, 4.147, 17.75], [5.792, 4.561, 12.794], [4.52, 6.458, 12.707], [8.337, 4.962, 11.965], [8.459, 8.458, 15.649], [0.14, 7.032, 18.923], [2.385, 1.257, 13.793]]}, "run_times": ["melt and quench of 2 cells with the learned potential PET-MAD, 64 runs (163 atoms): 3,437 to 7,328 s each on 4 vCPUs (AMD EPYC).", "r²SCAN relaxation, 128 runs (163 atoms): 124 to 927 s each on 16 vCPUs (AMD EPYC, Intel Xeon).", "HSE06 single point, 4 runs (163 atoms): 582 to 1,084 s each on 16 vCPUs (AMD EPYC, Intel Xeon)."]}